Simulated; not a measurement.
{"formula": "Pd3CuAl4", "space_group": "R3", "property": "surface energy and work function", "of": {"face": "(1 1 -2 0)", "terminations": ["Al, with Al at 0.40 Å and PdAl at 1.07 Å beneath it as cut", "CuAl, with Pd at 0.71 Å beneath it as cut"]}, "method": {"name": "r²SCAN on a slab", "program": "dft", "known_error": "In our r²SCAN tests, work functions were 0.2 eV too low on average and up to 0.7 (37 faces of 16 crystals), and five elements' mean surface energies within 21% of measurement; compounds' are untested."}, "notes": ["The surface stress is rough: in our test on one face of a metal, it went from 0.8 to 1.9 N/m with the mesh and the thickness.", "The cut breaks 21.2 Pd–Al (2.53 to 2.64 Å), 18.1 Al–Al (2.99 Å), 12.1 Cu–Al (2.57 to 2.63 Å), 6.0 Pd–Cu (2.96 Å) and 6.0 Pd–Pd (3.03 Å) bonds per nm², for the two new faces together.", "The slab's two sides differ, so its energy and stress are their means, and any pair of numbers is in the order of the terminations.", "The slab is bare and stoichiometric. A learned potential (PET-OMat) chose its cut and starting positions, from which r²SCAN relaxed it, with its middle held. A reconstruction may have been missed, and no other thickness was tried."], "caution": "The crystal's structure or ground state is in some doubt; see the notes after the results.", "values": {"mean_surface_energy_J_per_m2": 1.76, "work_function_eV": [4.14, 4.45], "mean_tensile_surface_stress_averaged_over_directions_N_per_m": 1.4, "outer_atoms_move_out_from_slab_middle_A": [{"Al": -0.18}, {"Al": -0.17, "Cu": -0.31}]}, "structure": {"cell": {"a": 6.843, "c": 8.37}, "sites": [["Pd", "9b", 0.0304, 0.7607, 0], ["Cu", "3a", 0, 0, 0.5312], ["Al", "3a", 0, 0, 0.2285], ["Al", "9b", 0.1024, 0.3969, 0.4348]], "relaxed_in": "r²SCAN", "starting_structure": "a guess, made by putting other elements into another crystal's structure, and relaxing or resizing it with learned potentials", "slab": {"atoms": 24, "thickness_A": 10.3, "surface_cell": {"a": 4.84, "b": 6.84, "gamma": 90.1}}}, "ground_state": {"method": "r²SCAN", "program": "dft", "energy_above_hull_meV_per_atom": 0, "magnetic_order": "none"}, "notes_on_the_results": {"notes": ["Another cut of this face gives 1.78 J/m², as the mean of its two sides.", "The remaining notes are on the crystal's structure and ground state.", "Learned potentials relaxed some other structures of this formula and put them higher, and DFT didn't calculate them, so one may still be lower."]}, "run_times": {"this_property": ["The learned potential PET-OMat, first guess at the structure, which DFT may not use (8 atoms): 9 s on 4 vCPUs (AMD EPYC).", "The learned potential PET-OMat, screening and relaxations of candidate slabs, 3 runs (at most 112 atoms): from 32 s (1 face) to 2.1 min (12 faces) on 16 vCPUs, summing to 3.8 min.", "r²SCAN relaxation in a fixed cell, 6 runs (24 atoms, cell with vacuum, 4 steps): from 46 s to 72 s (both of those: 48 k-points) on 16 vCPUs (Intel Xeon), summing to 5.8 min.", "r²SCAN single point, 9 runs: from 32 s (24 atoms, 96 k-points, cell with vacuum) to 1.9 min (24 atoms, 144 k-points, cell with vacuum) on 16 vCPUs, summing to 12 min.", "Together these used 5.7 vCPU-hours.", "These runs were for 6 cuts of its faces together."]}}